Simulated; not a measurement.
{"formula": "C16H14O2S", "space_group": "P-1", "property": "spin–orbit splittings at the band edges", "method": {"name": "r²SCAN with spin–orbit coupling", "program": "dft", "known_error": "In our tests on 11 semiconductors with no atom heavier than tellurium, r²SCAN's split-off energies were typically 5% under the measured ones (in Carrier and Wei, arXiv:cond-mat/0403409), while its gaps are usually too narrow, and its spin splittings have had only one test against measurement (Sakano et al., arXiv:1205.3005)."}, "notes": ["The bands, and so the gap, were made self-consistent with spin–orbit coupling, with no atom moved.", "The crystal has an inversion, which with time reversal keeps every level twofold, so no band's spins are split.", "Coordinates of k are in the reciprocal axes of the conventional cell."], "caution": "The crystal's structure or ground state is in some doubt; see the notes after the results.", "values": {"r²SCAN_gap_without_the_coupling_eV": 1.77, "r²SCAN_gap_with_the_coupling_eV": 1.77, "valence_top_at": "near k = (0.42, 0, 0)", "conduction_bottom_at": "zone-boundary point k = (0, 0, 0.5)", "valence_spin_splitting_meV": 0, "valence_spin_splitting_coefficient_α_eV_Å": 0, "conduction_spin_splitting_meV": 0, "conduction_spin_splitting_coefficient_α_eV_Å": 0}, "structure": {"cell": {"a": 6.49, "b": 6.813, "c": 14.861, "alpha": 91.34, "beta": 93.26, "gamma": 105.57}, "sites": [["C", "2i", 0.0009, 0.2613, 0.0376], ["C", "2i", 0.0091, 0.2247, 0.5843], ["C", "2i", 0.0401, 0.2361, 0.6774], ["C", "2i", 0.056, 0.7514, 0.8017], ["C", "2i", 0.0794, 0.2808, 0.1281], ["C", "2i", 0.1098, 0.2679, 0.8783], ["C", "2i", 0.1519, 0.2947, 0.9687], ["C", "2i", 0.1866, 0.2665, 0.5317], ["C", "2i", 0.2228, 0.7891, 0.9807], ["C", "2i", 0.2463, 0.2908, 0.7209], ["C", "2i", 0.2779, 0.8057, 0.8211], ["C", "2i", 0.286, 0.3077, 0.8195], ["C", "2i", 0.3075, 0.8106, 0.6351], ["C", "2i", 0.3588, 0.823, 0.9115], ["C", "2i", 0.3921, 0.3194, 0.5724], ["C", "2i", 0.4249, 0.3342, 0.6664], ["H", "2i", -0.0129, 0.7326, 0.7329], ["H", "2i", 0.0531, 0.7833, 0.1509], ["H", "2i", 0.0995, 0.7957, 0.2834], ["H", "2i", 0.1521, 0.816, 0.4472], ["H", "2i", 0.1641, 0.2587, 0.4586], ["H", "2i", 0.2044, 0.9132, 0.6306], ["H", "2i", 0.2512, 0.3236, 0.1436], ["H", "2i", 0.2136, 0.6518, 0.6258], ["H", "2i", 0.2909, 0.7963, 0.0494], ["H", "2i", 0.3199, 0.3476, 0.9924], ["H", "2i", 0.3915, 0.611, 0.2303], ["H", "2i", 0.4223, 0.8469, 0.5832], ["H", "2i", 0.5323, 0.3546, 0.5333], ["H", "2i", 0.5305, 0.8622, 0.9268], ["O", "2i", 0.3743, 0.6093, 0.2978], ["O", "2i", 0.4767, 0.3583, 0.8524], ["S", "2i", 0.4676, 0.853, 0.7401]], "relaxed_in": "r²SCAN+rVV10", "starting_structure": "a measured one from the Crystallography Open Database"}, "ground_state": {"method": "r²SCAN+rVV10", "program": "dft", "energy_above_hull_meV_per_atom": 176, "magnetic_order": "none"}, "notes_on_the_results": {"notes": ["Without the coupling, neither edge is a threefold level that lies clear of the other bands, so no split-off energy is given.", "The remaining notes are on the crystal's structure and ground state.", "Its volume ends 6% smaller than in the measured structure from which it began. The calculation leaves out thermal and zero-point expansion.", "In our tests on crystals of molecules, so narrow a gap in r²SCAN+rVV10 was typically 25 to 40% narrower than HSE06's, which may itself be too narrow."]}, "run_times": {"this_property": ["r²SCAN single point, 2 runs (66 atoms): 13 s (18 k-points) and 15 s (72 k-points) on 16 vCPUs.", "r²SCAN single point with band energies, 2 runs (66 atoms, 18 k-points): 12 s (bands at 51 k-points) and 35 s (bands at 67 k-points) on 16 vCPUs.", "r²SCAN+SOC single point with band energies (66 atoms, 18 k-points, with a search for the band edges over many further k-points): 24 s on 16 vCPUs (AMD EPYC).", "Together these used 26 vCPU-minutes."]}}